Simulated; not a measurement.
{"formula": "RbLiBaCl4", "space_group": "P2_1/m", "property": "refractive index and optical absorption", "method": {"name": "r²SCAN+rVV10 by independent particles, moved to HSE06's gap, without excitons, local fields, phonons or spin–orbit coupling", "program": "dft", "known_error": "In our tests on 54 crystals with direct gaps over 1.2 eV, it missed the refractive index measured below the gap by 3% on average, while Abbe numbers were about a quarter too high, and absorption near the edge was often only half the measured."}, "notes": ["The onsets rest on HSE06's gap, which is too narrow in such halides, and leave out excitons, which lower a real edge and so take back part of that error. In our tests on five, that gap lay from 1.5 eV under the measured edge of absorption to 0.3 above it.", "The remaining notes are on the crystal's structure and ground state.", "The gap of a halide in r²SCAN+rVV10 is typically 25 to 35% too narrow, by our tests."], "structure": {"cell": {"a": 6.585, "b": 6.846, "c": 9.112, "beta": 111.32}, "sites": [["Rb", "2e", 0.1763, 0.25, 0.0363], ["Li", "2e", 0.764, 0.25, 0.2029], ["Ba", "2e", 0.2878, 0.25, 0.5806], ["Cl", "2e", 0.5693, 0.25, 0.372], ["Cl", "2e", 0.6121, 0.25, 0.9285], ["Cl", "4f", -0.0091, 0.4979, 0.7096]], "relaxed_in": "r²SCAN+rVV10", "starting_structure": "a calculated one from the Alexandria database"}, "values": {"refractive_index_at_long_wavelengths": 1.68, "electronic_permittivity": 2.82, "refractive_index_at_589_nm": 1.7, "refractive_index_at_589_nm_by_polarisation": {"along b": 1.69, "perpendicular to the bc plane": 1.69, "along c": 1.71}, "birefringence_at_long_wavelengths": 0.024, "birefringence_at_589_nm": 0.025, "abbe_number": 48, "onset_of_direct_absorption_at_1_per_μm_eV": 6.73, "onset_above_band_gap_eV": 0.35, "onset_of_direct_absorption_at_10_per_μm_eV": 7.4, "direct_absorption_at_589_nm_per_μm": 0, "efficiency_of_an_ideal_solar_cell_0.5_μm_thick_by_direct_absorption_percent": 0.0}, "ground_state": {"method": "r²SCAN+rVV10", "program": "dft", "energy_above_hull_meV_per_atom": 32, "magnetic_order": "none"}, "notes_on_the_results": {"notes": ["Every transition is moved up by 0.73 eV, which makes the least direct gap 6.39 eV, as in HSE06. That is also its band gap.", "The transition across r²SCAN+rVV10's least direct gap, at Γ, is weak: its Kane energy 2|p|²/m is 0.80 eV, as a mean over polarisations. The first transition at that point whose mean Kane energy is 1 eV or more lies 0.32 eV higher.", "Direct absorption that is under 1 per μm, but can still matter in a thick piece, begins at the least direct gap of 6.39 eV.", "Some polarisation reaches 1 per μm at 6.46 eV, and at 6.93 eV all of them do, a spread of 0.47 eV. The first polarisation lies along b and the last at 7° from c, 90° apart.", "Up to 13 eV, the mean ε₂, smoothed by 0.1 eV, has peaks of 4.2 at 8.9 eV and 3.3 at 11.3 eV."]}, "run_times": {"this_property": ["HSE06 single point with band energies (14 atoms, 18 k-points, bands at 8 k-points): 16 s on 16 vCPUs (Intel Xeon).", "r²SCAN+rVV10 single point with independent-particle optics (14 atoms, 54 k-points, 135 bands, k·p interpolation between the k-points): 87 s on 4 vCPUs (Intel Xeon).", "r²SCAN+rVV10 single point with independent-particle optics (14 atoms, 54 k-points, 1 k-point for the optics, 53 empty bands): 42 s on 4 vCPUs (Intel Xeon).", "Together these used 13 vCPU-minutes."]}}